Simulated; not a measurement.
{"formula": "CsSrCrO4", "space_group": "P2_1/m", "property": "magnetic ordering temperature, exchange couplings and magnons", "method": {"name": "r²SCAN+U (U = 1 eV on Cr) fit to collinear orders' energies, with a classical Monte Carlo", "program": "The DFT code and UppASD 6.0.2", "known_error": "On oxides and fluorides with a U it was mostly too low, and came within a quarter of the measured ordering temperature for 7 of 9 in our first test but only 1 of 11 in a second, where it gave 0.1 to 2 times the measured one, and it was far too high for a ferromagnetic iodide."}, "notes": ["These values belong to the calculated collinear order, which may well not be the real one, and another order would have others.", "The couplings are from the energies of collinear orders, with the relaxed crystal held. 17 runs were made, in cells of up to 28 atoms. The k-meshes have 36 to 72 points.", "The model leaves out anisotropy, which can hold a collinear order against a small gain.", "The Curie–Weiss temperature is much rougher than an ordering temperature, and can have the wrong sign where couplings compete.", "A coupling's neighbours are the number of such pairs that an atom of its first site has, on average.", "With the same couplings, quantum spins S would have mean-field and Curie–Weiss temperatures (S + 1)/S times as large as these classical ones.", "With a U the couplings and magnons may still be too strong. Classical spins order too low, which can hide that in the temperature.", "The remaining notes are on the crystal's structure and ground state.", "r²SCAN+U can choose the wrong magnetic order, or give one to a crystal that really has none."], "caution": "The crystal's structure or ground state is in some doubt; see the notes after the results.", "structure": {"cell": {"a": 6.073, "b": 5.907, "c": 7.981, "beta": 106.82}, "sites": [["Cs", "2e", 0.2057, 0.25, 0.4319], ["Sr", "2e", 0.2735, 0.25, 0.9514], ["Cr", "2e", 0.729, 0.25, 0.8327], ["O", "2e", 0.9066, 0.25, 0.7032], ["O", "2e", 0.9069, 0.25, 0.0405], ["O", "4f", 0.4519, 0.5239, 0.1925]], "relaxed_in": "r²SCAN+U (U = 1 eV on Cr)", "starting_structure": "a calculated one from the Alexandria database"}, "values": {"curie_temperature_K": null, "mean_field_temperature_K": null, "curie_weiss_temperature_K": 2.1, "model_keeps_the_order": false, "magnon_bandwidth_meV": null, "mean_spins_with_what_they_induce_μB": {"Cr": 1.0}, "chief_couplings": [{"pair": "Cr–Cr", "distance_Å": 4.65, "neighbours": 2, "J_meV": 0.37}, {"pair": "Cr–Cr", "distance_Å": 5.28, "neighbours": 2, "J_meV": 0.03}, {"pair": "Cr–Cr", "distance_Å": 5.91, "neighbours": 2, "J_meV": -0.12}, {"pair": "Cr–Cr", "distance_Å": 6.01, "neighbours": 2, "J_meV": -0.01}, {"pair": "Cr–Cr", "distance_Å": 6.07, "neighbours": 2, "J_meV": 0.01}, {"pair": "Cr–Cr", "distance_Å": 7.61, "neighbours": 2, "J_meV": 0.0}]}, "ground_state": {"method": "r²SCAN+U", "program": "dft", "energy_above_hull_meV_per_atom": 54, "magnetic_order": "ferromagnetic", "kind_of_order_is_decided_in_this_method": false}, "notes_on_the_results": {"notes": ["They are fitted to E = −Σ J e·e over pairs of unit vectors, so a positive J favours parallel spins. There are 7 couplings, out to 8.0 Å, which take in those of longer bonds. Of the couplings, 1 is too small to tell from none, and taken as none. The fit misses the energies by 0.01 meV per spin, where those energies span 0.82 meV per spin.", "All of one atom's couplings add up to: Cr +0.55 meV.", "Cooled in UppASD, the model ends in a spiral with a period of about 14 Å, 0.02 meV per spin below this order. That gain is 8.0% of the cooled state's energy. In that state the Cr–Cr pairs at 4.65 Å that are parallel in this order have a mean cosine of +0.81, and the Cr–Cr pairs at 5.91 Å that are parallel in this order have a mean cosine of +0.31.", "In a classical Monte Carlo (UppASD) the cooled state orders at 0.51 K, against 2.3 K in mean field. Since that state isn't the collinear order that was calculated, neither of its temperatures is given as a value.", "The remaining notes are on the crystal's structure and ground state.", "The magnetic order is undecided, since the lowest states are too close to rank with confidence.", "In our tests on oxides of tetravalent or pentavalent Cr, so narrow a gap in r²SCAN with a U was typically a quarter of HSE06's. So it may be several times too narrow, though the only one that we could set against measurement was too wide."]}, "run_times": {"this_property": ["r²SCAN+U single point, 17 runs (spin-polarised): from 7 s (14 atoms, 72 k-points) to 34 s (28 atoms, 40 k-points) on 16 vCPUs, summing to 4.8 min.", "UppASD, classical Heisenberg Monte Carlo temperature scan with the model's ground state (2 spins and 12 couplings per cell, supercells of some thousands of spins): 36 s on 16 vCPUs (AMD EPYC).", "Together these used 86 vCPU-minutes."]}}